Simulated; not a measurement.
{"formula": "NiPd5Cu4", "space_group": "P4/mmm", "property": "magnetocrystalline anisotropy and orbital moments", "method": {"name": "r²SCAN with spin–orbit coupling, in the projected form, by second variation, summed by tetrahedra", "program": "dft", "known_error": "On 20 ferromagnetic metals in our tests, given their measured structures and orders, it had the measured easy direction for 16 and the anisotropy constant within a factor of two for 10, but another order can reverse its sign. r²SCAN has no unique form for spins that can tilt. On 60 random magnets with small cells, in the DFT code but with smearing, older PAW data and coarser k-meshes, the spin–orbit part in its multicollinear form, which we trust less, differed from the projected form's by a median of 21%, and had the other sign for 6. In the projected form, second variation came within 10% of self-consistent runs for 56 of the 58 of those that had both."}, "notes": ["These values belong to the calculated collinear order, which may well not be the real one, and another order would have others.", "The anisotropy is for 0 K, and includes the dipolar energy. We haven't tested the orbital moments against measurements.", "An element's sites are numbered as they come in the structure.", "The remaining notes are on the crystal's structure and ground state.", "r²SCAN can give a metal moments that are too large, or that the real one lacks, and can choose the wrong order."], "caution": "The crystal's structure or ground state is in some doubt; see the notes after the results.", "structure": {"cell": {"a": 2.961, "c": 15.032}, "sites": [["Ni", "1a", 0, 0, 0], ["Pd", "1d", 0.5, 0.5, 0.5], ["Pd", "2h", 0.5, 0.5, 0.0981], ["Pd", "2h", 0.5, 0.5, 0.2993], ["Cu", "2g", 0, 0, 0.1997], ["Cu", "2g", 0, 0, 0.3999]], "relaxed_in": "r²SCAN", "starting_structure": "a calculated one from the Alexandria database"}, "values": {"anisotropy_constant_MJ_per_m3": -0.043, "anisotropy_energy_meV_per_magnetic_atom": -0.035, "easy_plane_at_right_angles_to": "c", "direction_is_clear_of_the_k_point_error": false, "orbital_moments_μB": {"spins along c": {"Ni": 0.094, "Pd2": 0.022, "Pd3": 0.002}, "spins along a": {"Ni": 0.083, "Pd2": 0.019, "Pd3": 0.004}}}, "ground_state": {"method": "r²SCAN", "program": "dft", "energy_above_hull_meV_per_atom": 10, "magnetic_order": "antiferromagnetic", "kind_of_order_is_decided_in_this_method": false}, "notes_on_the_results": {"notes": ["In the calculated order, spins are parallel out to 14.80 Å, and opposed in all of the Ni–Ni pairs at 15.03 Å and in none at 15.10 Å. The real crystal's pattern can be another.", "Spin–orbit coupling is added to the collinear state by second variation. In r²SCAN the spin moments within atomic spheres are Ni ±1.13, Pd2 ±0.20, Cu1 ±0.04 μB.", "The spins come out lying in the plane at right angles to c. Along c they cost 0.035 meV per magnetic atom more, so K = −0.043 MJ/m³, to within about 0.104 from the k-points and how they are summed. K is too near its error, so which direction is easier isn't settled.", "In meV per magnetic atom, the energy along a less that along c is made of +0.157 from spin–orbit coupling in second variation with smearing, −0.171 from removing the smearing and −0.022 from the dipolar fields between the atoms (without a sample's shape). Half the change in each element's spin–orbit energy is Ni +0.223, Pd −0.002, Cu −0.022. That splits what two elements cause together equally between them, and would add up to the first part if second order were exact. The shares leave out what removing the smearing adds, so they are at best a rough guide to which element causes the anisotropy.", "Orbital moments are means over a site's atoms, projected on orthogonalised (Löwdin) atomic orbitals, in second variation, and positive where parallel to the atom's spin.", "The dipolar part is summed over the spin density of the run without spin–orbit coupling. It leaves out each atom's field on itself, taking an atom to be all the points that lie nearest to it. With touching spheres as the atoms, it would be −0.021 meV per magnetic atom, in place of −0.022.", "In its projected form, r²SCAN sees the spin density only along the direction that is being tested, so a tilt of the spins away from that direction has no exchange field.", "By the DFT code's own check, the state without spin–orbit coupling may be unstable. No lower one was sought, and it could have another anisotropy.", "The finest k-mesh has 4,374 points. The directions' energies are summed on it by tetrahedra, which have no smearing but converge more slowly with the k-mesh. The density, the spin and orbital moments and the elements' shares have a Gaussian smearing of 0.1 eV. The PAW data and the cutoff, of 528 eV, are the defaults of the DFT code.", "The remaining notes are on the crystal's structure and ground state.", "The magnetic order is undecided, since the lowest states are too close to rank with confidence."]}, "run_times": {"this_property": ["r²SCAN single point (20 atoms, 162 k-points, spin-polarised): 84 s on 8 vCPUs (Intel Xeon).", "NumPy and SciPy, dipolar sum over the spin density: 16 s on 8 vCPUs (Intel Xeon).", "r²SCAN single point with force-theorem magnetic anisotropy, continued from the converged state, 3 runs (20 atoms, 162 k-points, spin-polarised): from 4.6 min to 67 min (4,374-point k-mesh for the non-self-consistent bands) on 8 vCPUs (Intel Xeon), summing to 85 min.", "Together these used 12 vCPU-hours."]}}